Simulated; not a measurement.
{"material": "amorphous SiO₂/largely crystalline HfO₂ with an oxide layer of 75% Li and 25% Pr", "family": "dipole layers between amorphous silica and largely crystalline hafnia", "design": {"dopant": "Pr", "codopant": "Li", "share": 75}, "added_cations_1e14_per_cm2": {"Li": 5.44, "Pr": 1.81}, "method": "Learned potentials made this structure. NEP89 quenched the two films, and PET-MAD relaxed them, and then, with every mass set to 25 u, melted the middle of the stack at 5000 K, held it at 3200 K for 4.5 ps, cooled it to 1400 K in 9 ps and then to 100 K, and relaxed it. r²SCAN in our DFT code at 500 eV (PAW, Γ point, dipole correction) then relaxed it for up to 12 steps, towards 0.12 eV/Å. Atoms tagged 0 stayed where the potentials put them, and those tagged 2 moved as one body. The undoped stacks' and crystalline oxides' values were calculated beforehand in our DFT code, with the same PAW files. A threshold shift is the vacuum step of a blank, which is the same stack with a layer of HfO₂, less this stack's. The learned potential is poor for open 4f shells, so it melted La in place of Pr, and only the DFT relaxation tells the two apart. There Pr is trivalent, with its 4f electrons held in the core, so their levels are left out of the gap.", "check_against_measurements": "This method missed its check: for six elements, differences between mean shifts were 0.32 V off, where 0.25 was allowed and predicting no change gives 0.44. That supports a large change's direction, and not its size. The other quantities are unchecked. No measured shift was compared for Li. No measured shift was compared for Pr.", "limits": "There is no silicon channel, gate metal or fixed charge, and the layer was put at the interface by hand. The potentials have no explicit long-range electrostatics. PET-MAD's energies favour large dipoles more than r²SCAN's do, so it probably exaggerates differences between layers. The slab's free faces can set its gap. The melt's height is fixed by an assumed volume for each oxide, which the added thickness mostly repeats.", "note": "This is one small glass. Its step scatters from glass to glass by 0.6 to 1.2 V, depending on the layer, so only the mean of many is a prediction. A state's shares are as our DFT code divides it among the atoms, and another division would give other shares.", "caution": "Some of these results are doubtful; see the notes after them.", "zero_of_the_shifts": "The blank only adds HfO₂ to HfO₂, which should shift nothing, yet its vacuum step lies 0.26 ± 0.05 V from that of the stack with no layer, for an unknown cause. So the zero of these shifts is unsure by about that much, and those from the blank were mostly more negative than the measured ones.", "threshold_shift_of_all_cells_V": {"mean": -0.906, "standard_error": 0.068, "cells": 128, "mean_from_the_stack_with_no_layer": -0.641}, "r2SCAN": {"vacuum_step_hafnia_less_silica_eV": -0.869, "slab_gap_eV": 4.085, "highest_filled_state_shares": {"Si": 0.0, "O": 0.94, "Hf": 0.05, "Pr": 0.0, "Li": 0.0}, "lowest_empty_state_shares": {"Si": 0.0, "O": 0.39, "Hf": 0.61, "Pr": 0.0, "Li": 0.0}, "threshold_shift_V": -0.55, "largest_force_left_eV_per_angstrom": 0.108, "dopants": {"Li": {"effective_coordination_number": 3.52, "oxygen_bond_angstrom": 1.981, "share_of_its_oxygens_on_Si": 0.58, "share_of_its_oxygens_on_Hf": 0.74}, "Pr": {"effective_coordination_number": 5.9, "oxygen_bond_angstrom": 2.426, "share_of_its_oxygens_on_Si": 0.33, "share_of_its_oxygens_on_Hf": 0.75}}, "Si_O_Si_bridges": 40, "oxygens_on_one_Si": 16, "O_O_bonds": 0}, "structure_from_the_learned_potentials": {"cell_angstrom": [10.5, 10.5, 28.0], "elements": "Si O O Si Si Si Si O O Si Si O Si O O O O O O Si O O Si O O O O Si O Si O Si O O O O O O Si O O O Si O Si O Si Si O Si O Si Si O O Si O O O O O O O Si O Si O O O O O O O O O Hf Hf Hf O O O Hf O Hf O Hf O Hf Hf Hf O O O Hf O O Hf Hf O O Hf Hf O O O Hf O O Hf O O Hf O O O O O Hf Hf O O Hf O O Hf O O Hf Hf O O O O O O O O O O O Hf O O O Pr O Li Li O O Li Li Li Pr O O O Li", "tags": "00011000001101010111011001100101111101110100111110001101111001001010101012121222221222212211211211212121112211121121212211221222211121121121112211111111111111", "positions_angstrom": [[0.76, 0.581, 5.932], [4.452, 4.374, 8.098], [8.65, 3.185, 6.822], [4.632, 4.448, 11.861], [9.215, 4.225, 10.578], [4.683, 7.5, 6.632], [5.706, 1.906, 6.025], [0.191, 9.733, 6.639], [2.17, 0.05, 5.28], [8.631, 1.666, 6.232], [2.956, 6.09, 13.925], [3.399, 4.944, 12.818], [9.533, 9.768, 7.782], [1.875, 1.666, 13.207], [4.379, 6.017, 6.019], [0.009, 4.405, 11.494], [1.183, 1.844, 6.858], [9.667, 5.567, 15.611], [8.447, 2.81, 10.871], [2.338, 0.287, 12.403], [5.341, 3.475, 5.76], [5.106, 9.875, 9.445], [8.18, 1.857, 12.188], [3.704, 10.429, 7.535], [3.813, 7.754, 7.988], [7.655, 2.945, 13.345], [8.244, 5.497, 11.099], [9.352, 4.511, 7.425], [2.787, 3.875, 6.122], [4.386, 5.085, 18.004], [4.206, 8.718, 5.642], [0.352, 1.937, 13.859], [10.271, 9.846, 9.22], [5.709, 9.388, 13.701], [1.758, 9.524, 13.298], [7.172, 0.627, 11.891], [7.197, 1.58, 5.482], [5.711, 5.531, 11.368], [3.606, 3.39, 9.13], [9.656, 1.47, 12.844], [8.646, 0.603, 7.475], [3.648, 4.078, 10.59], [1.56, 3.396, 7.069], [2.054, 3.38, 8.614], [3.868, 8.57, 9.427], [4.509, 3.524, 17.52], [0.88, 8.207, 12.888], [6.154, 3.037, 14.03], [4.398, 8.051, 10.832], [7.62, 7.162, 7.78], [9.89, 1.242, 5.239], [4.726, 0.668, 8.565], [6.941, 6.513, 10.844], [5.908, 4.431, 14.798], [8.622, 8.436, 7.778], [0.986, 9.514, 10.232], [7.004, 6.747, 9.225], [4.024, 1.846, 9.443], [5.201, 3.15, 12.649], [9.582, 4.357, 9.021], [0.354, 4.46, 6.79], [0.528, 8.357, 11.288], [4.675, 0.869, 5.305], [4.265, 4.461, 6.474], [3.888, 0.156, 12.066], [3.661, 10.243, 5.91], [2.322, 9.048, 9.459], [8.454, 5.859, 7.196], [10.06, 7.858, 13.719], [5.608, 1.663, 7.642], [1.393, 0.338, 11.064], [6.298, 7.531, 6.894], [2.876, 5.034, 18.67], [6.553, 1.558, 22.758], [7.83, 8.615, 18.368], [5.115, 1.557, 21.233], [6.176, 2.066, 17.496], [10.37, 5.052, 21.228], [6.227, 10.306, 20.946], [8.998, 5.051, 22.697], [3.701, 6.812, 20.753], [10.365, 1.556, 21.23], [0.266, 1.022, 15.194], [5.112, 8.558, 21.238], [3.699, 10.31, 20.75], [7.7, 10.305, 22.331], [8.959, 3.297, 20.745], [1.657, 7.028, 18.82], [7.703, 6.805, 22.331], [7.703, 3.302, 22.329], [10.063, 10.178, 17.339], [4.603, 6.255, 16.962], [3.742, 8.562, 22.71], [0.737, 4.667, 16.306], [0.446, 3.493, 14.303], [8.953, 6.807, 20.746], [3.912, 10.149, 18.525], [8.489, 10.493, 18.615], [1.301, 8.557, 22.758], [10.23, 4.897, 19.053], [2.45, 6.807, 22.335], [8.872, 3.42, 18.64], [6.236, 3.305, 20.937], [10.066, 1.618, 19.044], [7.426, 1.651, 19.077], [3.026, 2.823, 18.742], [0.986, 3.304, 20.938], [6.558, 5.053, 22.758], [0.554, 1.489, 17.154], [7.26, 3.691, 17.549], [5.119, 8.674, 19.146], [2.452, 3.304, 22.332], [2.183, 0.929, 18.442], [1.824, 6.881, 13.071], [0.979, 6.806, 20.945], [2.63, 8.63, 18.106], [0.977, 10.308, 20.944], [6.304, 7.317, 18.177], [2.448, 10.308, 22.334], [8.994, 8.557, 22.701], [5.948, 1.798, 15.052], [5.64, 9.588, 11.799], [3.743, 1.557, 22.707], [3.708, 3.303, 20.749], [6.079, 6.377, 15.194], [6.228, 6.808, 20.947], [1.306, 5.054, 22.758], [10.364, 8.557, 21.23], [5.119, 5.054, 21.234], [1.03, 6.546, 17.068], [7.385, 6.413, 16.789], [0.176, 8.291, 19.172], [8.949, 10.307, 20.744], [5.511, 5.433, 19.109], [7.538, 0.647, 16.835], [6.554, 8.556, 22.761], [1.916, 3.036, 17.048], [7.009, 7.962, 11.546], [1.301, 1.56, 22.759], [4.697, 1.593, 19.101], [6.279, 10.039, 15.476], [5.706, 8.321, 16.378], [3.747, 5.056, 22.703], [8.993, 1.552, 22.704], [9.336, 7.754, 16.408], [7.498, 6.644, 13.941], [2.488, 3.455, 14.071], [1.81, 4.578, 11.309], [4.843, 0.289, 16.918], [4.188, 6.958, 14.426], [8.078, 8.377, 13.409], [1.052, 9.802, 18.73], [9.06, 0.261, 15.58], [9.371, 5.411, 13.432], [2.296, 5.165, 15.071], [9.888, 3.087, 16.91], [8.093, 9.293, 15.122], [3.792, 7.803, 16.212]]}, "structure_after_r2SCAN": {"cell_angstrom": [10.5, 10.5, 28.0], "elements": "Si O O Si Si Si Si O O Si Si O Si O O O O O O Si O O Si O O O O Si O Si O Si O O O O O O Si O O O Si O Si O Si Si O Si O Si Si O O Si O O O O O O O Si O Si O O O O O O O O O Hf Hf Hf O O O Hf O Hf O Hf O Hf Hf Hf O O O Hf O O Hf Hf O O Hf Hf O O O Hf O O Hf O O Hf O O O O O Hf Hf O O Hf O O Hf O O Hf Hf O O O O O O O O O O O Hf O O O Pr O Li Li O O Li Li Li Pr O O O Li", "tags": "00011000001101010111011001100101111101110100111110001101111001001010101012121222221222212211211211212121112211121121212211221222211121121121112211111111111111", "positions_angstrom": [[0.76, 0.581, 5.932], [4.452, 4.374, 8.098], [8.65, 3.185, 6.822], [4.624, 4.443, 11.852], [9.23, 4.271, 10.588], [4.683, 7.5, 6.632], [5.706, 1.906, 6.025], [0.191, 9.733, 6.639], [2.17, 0.05, 5.28], [8.631, 1.666, 6.232], [2.898, 6.069, 13.913], [3.394, 4.97, 12.792], [9.533, 9.768, 7.782], [1.787, 1.603, 13.269], [4.379, 6.017, 6.019], [0.022, 4.49, 11.502], [1.183, 1.844, 6.858], [9.594, 5.557, 15.643], [8.434, 2.878, 10.92], [2.272, 0.237, 12.451], [5.341, 3.475, 5.76], [5.109, 9.875, 9.442], [8.113, 1.893, 12.2], [3.704, 10.429, 7.535], [3.813, 7.754, 7.988], [7.583, 2.943, 13.392], [8.253, 5.542, 11.091], [9.352, 4.511, 7.425], [2.787, 3.875, 6.122], [4.256, 4.978, 18.011], [4.206, 8.718, 5.642], [0.249, 1.876, 13.884], [10.273, 9.88, 9.209], [5.819, 9.36, 13.708], [1.629, 9.467, 13.296], [7.096, 0.682, 11.852], [7.197, 1.58, 5.482], [5.709, 5.512, 11.339], [3.599, 3.394, 9.136], [9.571, 1.438, 12.843], [8.646, 0.603, 7.475], [3.64, 4.098, 10.583], [1.56, 3.396, 7.069], [2.054, 3.38, 8.614], [3.866, 8.587, 9.418], [4.37, 3.425, 17.516], [0.803, 8.147, 12.793], [6.07, 3.017, 14.068], [4.346, 8.057, 10.833], [7.62, 7.162, 7.78], [9.89, 1.242, 5.239], [4.726, 0.668, 8.565], [6.928, 6.518, 10.839], [5.759, 4.392, 14.845], [8.622, 8.436, 7.778], [1.003, 9.535, 10.195], [6.994, 6.749, 9.217], [4.024, 1.848, 9.442], [5.155, 3.138, 12.656], [9.582, 4.357, 9.021], [0.354, 4.46, 6.79], [0.581, 8.31, 11.176], [4.675, 0.869, 5.305], [4.265, 4.461, 6.474], [3.834, 0.09, 12.168], [3.661, 10.243, 5.91], [2.338, 9.12, 9.4], [8.454, 5.859, 7.196], [9.931, 7.77, 13.509], [5.608, 1.663, 7.642], [1.38, 0.331, 11.08], [6.298, 7.531, 6.894], [2.764, 4.921, 18.721], [6.375, 1.46, 22.767], [7.655, 8.547, 18.459], [4.937, 1.458, 21.241], [6.048, 2.0, 17.444], [10.193, 4.954, 21.237], [6.049, 10.207, 20.954], [8.82, 4.953, 22.705], [3.524, 6.714, 20.762], [10.187, 1.458, 21.238], [0.134, 0.963, 15.218], [4.935, 8.46, 21.247], [3.522, 10.212, 20.759], [7.522, 10.207, 22.339], [8.782, 3.198, 20.754], [1.616, 6.912, 18.881], [7.525, 6.706, 22.339], [7.526, 3.203, 22.337], [9.948, 10.076, 17.382], [4.456, 6.163, 16.99], [3.564, 8.464, 22.719], [0.641, 4.58, 16.254], [0.326, 3.439, 14.31], [8.775, 6.708, 20.754], [3.781, 10.073, 18.524], [8.336, 10.434, 18.624], [1.123, 8.459, 22.766], [10.02, 4.837, 19.092], [2.272, 6.708, 22.344], [8.717, 3.346, 18.639], [6.058, 3.207, 20.946], [9.894, 1.538, 19.053], [7.249, 1.569, 19.058], [2.89, 2.72, 18.752], [0.809, 3.206, 20.946], [6.381, 4.954, 22.767], [0.402, 1.422, 17.178], [7.126, 3.622, 17.525], [4.955, 8.586, 19.168], [2.274, 3.206, 22.34], [2.043, 0.826, 18.43], [1.768, 6.833, 13.021], [0.802, 6.708, 20.953], [2.509, 8.531, 18.124], [0.8, 10.209, 20.953], [6.135, 7.226, 18.208], [2.27, 10.209, 22.343], [8.816, 8.458, 22.709], [5.867, 1.775, 15.092], [5.627, 9.59, 11.82], [3.565, 1.459, 22.715], [3.531, 3.205, 20.758], [6.011, 6.334, 15.206], [6.05, 6.709, 20.955], [1.129, 4.956, 22.766], [10.186, 8.459, 21.239], [4.942, 4.956, 21.242], [1.005, 6.387, 17.143], [7.263, 6.342, 16.844], [0.04, 8.13, 19.137], [8.772, 10.209, 20.752], [5.37, 5.321, 19.125], [7.474, 0.579, 16.811], [6.376, 8.457, 22.769], [1.774, 2.96, 17.08], [6.962, 7.977, 11.521], [1.123, 1.462, 22.768], [4.54, 1.5, 19.108], [6.252, 9.894, 15.558], [5.557, 8.218, 16.416], [3.569, 4.957, 22.711], [8.816, 1.453, 22.712], [9.275, 7.589, 16.806], [7.324, 6.496, 13.844], [2.386, 3.43, 13.941], [1.804, 4.959, 11.336], [4.776, 0.183, 16.942], [4.098, 6.95, 14.46], [7.99, 8.267, 13.526], [0.926, 9.652, 18.668], [9.057, -0.024, 15.631], [9.307, 5.428, 13.435], [2.194, 5.115, 15.007], [9.767, 3.037, 16.93], [8.026, 8.998, 15.337], [3.661, 7.699, 16.248]]}, "notes_on_the_results": {"known_limit": "Where our DFT code holds a lanthanide's 4f shell in the core, it uses pslibrary's PAW files with an added f projector. That projector was set by agreement with VASP, so a repeat in VASP isn't wholly independent. "}, "run_times": ["melt and quench of 2 cells with the learned potential PET-MAD, 64 runs (158 atoms): 2,025 to 6,160 s each on 4 vCPUs (AMD EPYC, Intel Xeon).", "r²SCAN relaxation in our DFT code, 128 runs (158 atoms): 114 to 981 s each on 16 vCPUs (AMD EPYC, Intel Xeon).", "HSE06 single point in our DFT code, 4 runs (158 atoms): 711 to 928 s each on 16 vCPUs (Intel Xeon)."]}